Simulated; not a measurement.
{"formula": "Ca3Cu4Sn4", "space_group": "Immm", "property": "optical response and colour of a metal", "method": {"name": "r²SCAN", "program": "dft", "known_error": "In our tests on 21 metals, its reflectance near 633 nm missed the measured one by 4 percentage points in the median, but by 19 to 28 in copper, TiN and AuAl₂, and in an earlier test by 38 in VN."}, "notes": ["The spectrum is that of independent particles, without local fields or spin–orbit coupling. The free electrons' damping isn't calculated, but taken as 0.1 eV. The transitions between bands are smeared by 0.1 eV, and their lifetimes, which would smooth peaks and dips, are left out.", "A reflectance is a flat surface's at normal incidence, and the colour is that of its mirror reflection in daylight. They and ε are means over polarisations. The film is free-standing and has that mean ε, and the sunlight is AM1.5G. The sphere is far smaller than the wavelength, and a value for a range is a mean over photon energy. The dip is the lowest clear local minimum from 390 to 750 nm, and its place is only rough.", "r²SCAN puts the filled d bands of Cu too high, so any transitions from them begin too low, in a true metal by some tenths of an eV.", "The lowest plasmon is taken as the first energy at which ε₁ rises through zero with an ε₂ under 2, or under 5 if that zero is sharp. The strongest peak of energy loss can lie far higher. Over 8 eV ε₁ often grazes zero, so the plasmon can be many eV wide, and another zero could have counted. Its energy hasn't been tested against measurement."], "structure": {"cell": {"a": 4.543, "b": 7.078, "c": 14.647}, "sites": [["Ca", "2a", 0, 0, 0], ["Ca", "4j", 0.5, 0, 0.3714], ["Cu", "8l", 0, 0.3204, 0.3289], ["Sn", "4h", 0, 0.1988, 0.5], ["Sn", "4i", 0, 0, 0.2221]], "relaxed_in": "r²SCAN", "starting_structure": "a calculated one from the Alexandria database"}, "values": {"unscreened_plasma_energy_of_free_electrons_eV": 3.89, "least_unscreened_plasma_energy_over_polarisations_eV": 3.52, "polarisation_of_plasmon_and_onset": "along a", "lowest_plasmon_eV": 13.33, "interband_onset_eV": null, "reflectance_percent": {"450 nm": 46, "550 nm": 42, "633 nm": 43, "650 nm": 42}, "permittivity_at_633_nm": {"ε1": 3.6, "ε2": 14}, "dip_in_reflectance": {"wavelength_nm": 690, "reflectance_percent": 40}, "interband_ε2": {"0.5 eV": 47, "0.75 eV": 40, "1 eV": 25, "1.25 eV": 14, "1.5 eV": 13, "2 eV": 14, "3 eV": 16, "5 eV": 6.0}, "colour_CIELAB": {"L*": 71, "a*": 2, "b*": -4, "C*": 5}, "sunlight_absorbed_by_an_opaque_piece_percent": 47, "daylight_through_a_10_nm_film_percent": 34, "width_of_hyperbolic_range_eV": 0.0, "absorption_of_a_small_sphere_in_water_um2_per_um3": {"400 to 700 nm": 15, "700 to 1350 nm": 9.2}, "mean_interband_ε2_from_800_to_2500_nm": 27}, "ground_state": {"method": "r²SCAN", "program": "dft", "energy_above_hull_meV_per_atom": 39, "magnetic_order": "none"}, "notes_on_the_results": {"notes": ["The free electrons' plasma energy is 3.89 eV (4.3 along a, 3.5 along b and 3.9 along c). The plasmon is given for light polarised along a, where the crystal conducts best. That polarisation's ε₁ first rises through zero at 1.35 eV, but with an ε₂ of 12 that is too damped to count as a plasmon. The lowest zero that is sharp, or has little loss, is the plasmon at 13.33 eV.", "Up to 8 eV, the mean ε₂ of the transitions between bands has a local peak of 17 at 2.9 eV. For light polarised along a, the ε₂ of the transitions between bands is already over 1 at 0.3 eV, the lowest energy that is looked at, so no onset is given. A clear window, in which it stays under 1 just above the plasmon, is looked for only where the plasmon lies under 5 eV.", "At 633 nm, by axis, ε is 2.7 + 8.8i along a, 6.4 + 14i along b and 1.8 + 19i along c. Depending on the polarisation, it reflects 35% along a, 43% along b and 51% along c, a contrast of 15 points by the unrounded values.", "Between 0.5 and 5 eV, a small sphere of it in water absorbs with its most prominent peak at 1.68 eV, where its cross-section for each volume is 15 μm² per μm³ and ε is −1.3 + 11i for the polarisation that absorbs most. By 5 eV that cross-section has risen further, to 86. The sphere's plasmon needs ε₁ near −3.5 and a small ε₂.", "From 2.00 eV to 2.75 eV, ε₁ is negative for one polarisation and positive for another, and that is the widest of several such stretches. But to count as hyperbolic it has to be larger in size than ε₂ in both, and no such range is 0.05 eV wide. Within that stretch it comes nearest at 2.12 eV, where ε is 4.9 + 7.8i along a, 4.9 + 15i along b and −1.9 + 15i along c."]}, "run_times": {"this_property": ["r²SCAN single point with independent-particle optics (11 atoms, 240 k-points, 60-point k-mesh for the optics, 165 bands, k·p interpolation between the k-points): 1.7 min on 4 vCPUs (AMD EPYC)."]}}